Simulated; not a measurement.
{"property": "formation energy and charge levels of a defect in a 2D semiconductor or insulator", "host": "monolayer PtSe₂ (1T)", "formula": "PtSe2", "defect": "Zn on a site of Pt", "symbol": "Zn_Pt", "series": ["Atoms on a site of Pt, in monolayer PtSe₂, with what is put in changing", "Monolayers with Zn on the site of a cation, with the host changing"], "method": "Plane-wave PAW DFT in our DFT code, on a free-standing monolayer that repeats only in its plane, with no symmetry and no vibrations. r²SCAN+rVV10 made 66 rough relaxations in a cell of 36 sites at one k-point, from different sites, remade bonds, random moves and net spins, and from the lowest neutral shapes among 120 relaxations in a learned potential. The search had no starts from the learned potential PET-MAD. In 3,051 other cases its starts gave a neutral form over 0.1 eV (4% of a typical gap) below the other first starts' in 1.0%, and such a form of another defect in 2.4%. That test covered only neutral states. r²SCAN+rVV10 relaxed the lowest few at each charge in the main cell of 75 sites at Γ, and HSE06, which has no dispersion here, relaxed the lowest few of those, and each charge's shape at the next. r²SCAN+rVV10 also tried HSE06's lowest. rev-vdW-DF2 relaxed only r²SCAN+rVV10's lowest, or failing that HSE06's. Each of these three functionals has its own lattice, which is held. Forces were brought under 0.025 eV/Å. The charges from −2 to +2 were tried. The screened hybrid is a single point on HSE06's structure. It is r²SCAN with a share of exact exchange that follows the sheet's calculated screening, from 6% at short range to 100% at long range. Spin–orbit coupling is only in the values that name it, which are single points with any moment along the normal. Each listed charge's lowest state in the main cell was tested by our DFT code's search for lower electronic states. A charged cell is corrected to a lone defect by our own form of the dielectric-slab correction (after Komsa and others, Phys. Rev. X 4, 031044), with r²SCAN+rVV10's static polarisabilities and the far atoms' potentials. The large cell has 192 sites.", "lab_check_and_known_error": "This kind missed its lab check for levels, sites and ionisation energies, and passed it for the type of doping. The levels were measured by tunnelling in Mo and W dichalcogenides on substrates, while these sheets are free, and are themselves uncertain by 0.1 to 0.35 eV. With spin–orbit shifts added, HSE06's one-electron levels missed 21 measured depths by 0.30 eV on average (14% of the gap, against a mark of 10%), mostly by being shallower, and ordered 87% of clearly different pairs rightly. Its charge transition levels missed 12 by 0.29 eV (15%), the screened hybrid's by 0.27 (14%), and both ordered only 55% rightly. HSE06 had the measured type of doping in 24 of 26 cases, and the site, shape or spin in 10 of 14, some of them measured on thicker crystals, and two hosts' ionisation energies missed by 3% on average. Before doubtful measurements were set aside those were 25 of 29, 10 of 15 and, for three hosts, 6%. No formation energy was checked against a measurement. In r²SCAN+rVV10, and mostly in Mo and W dichalcogenides, a cell about twice as large moved formation energies and levels by 0.02 eV on average (under 1% of the mean energy or gap), though a shallow carrier's can move by 0.2. In that functional VASP repeated 49 formation energies to 0.02 eV on average (0.7% of their mean size), and 99 levels to under 0.01 eV (0.3% of the gap). In 59 cases from across this kind, a search with three times the starts found an HSE06 state that was over 0.1 eV lower (4% of a typical gap) at 10 of 195 charges, by up to 0.85 eV, though at none in a Mo or W dichalcogenide.", "definitions": "A defect counts as named while its guests stay near their sites and no other atom leaves its own by most of a bond. Other defects of the same atoms, such as swaps, weren't searched in full. Charge transition levels are thermodynamic, between the lowest shapes and spins found at each charge, and include the weakly screened energy of charging a sheet in vacuum. Of the band gaps, only the screened hybrid's and G₀W₀'s have that energy too, so a level just beyond another method's edge (a negative depth) can be inside a free sheet's gap. The screened hybrid's depths can be a few tenths of an eV too large, as its gap is mostly wider than G₀W₀'s and lacks spin–orbit coupling. A substrate or a dielectric would narrow the gap, and make donors and acceptors shallower. A carrier spreads over the cell if its mean weight on the outer half of the atoms is over 60% of that on all. A charge that is only such a carrier isn't counted, and a method that doesn't hold a charge has no value for its levels. A defect that is positive at mid-gap acts as a donor, and one that is negative as an acceptor, while a neutral one may still be a deep trap. There two charges are given where a level lies within 0.1 eV, and a neutral defect's spread carrier counts as given up. The screening length is 2π times the in-plane polarisability. One-electron levels are Kohn–Sham eigenvalues above that method's valence band, aligned by the far atoms with no charge correction. They're among the ten bands on either side of the last filled one, less those that spread over the cell. Without spin or spin–orbit coupling each holds two electrons. HSE06's solid reservoirs have r²SCAN+rVV10's cells, which are scaled to its own minimum unless they hold layers, chains or molecules. In a limit that is rich in one of the host's elements, the monolayer sets the other's, and no further compound is considered. A method in which the monolayer is unstable against its elements has no such limits. Heights count from the bent sheet, and nearest atoms are in Å from the defect's middle, with z along the normal. Moments are Hirshfeld's. A small v is a vacancy.", "notes": ["HSE06 suits metals poorly, so its formation energies that rest on metallic Pt are less sure, though the levels don't rest on that. In HSE06, r²SCAN+rVV10 and rev-vdW-DF2 that metal has a cohesion of about 4.9, 6.1 and 5.9 eV an atom.", "Zn_Pt(+2) fits the model of its charge poorly, so its correction is less sure.", "Zn_Pt(0) is counted, in r²SCAN+rVV10 and the runs that start from it, with another shape. There: One Zn lies 0.39 Å along the normal and 0.15 Å sideways from a site of Pt, with 5 Se at 2.50 (×3) and 2.62 (×2) Å. From it, that site's other neighbours are 1 Se at 3.14 Å.", "Zn_Pt(0) has another spin within 0.05 eV in HSE06, so its spin is undecided.", "Zn_Pt(0) ended with another shape in r²SCAN+rVV10 in the large cell than it started with.", "Zn_Pt(-1) has its Zn 0.01 Å from the site in r²SCAN+rVV10, from which rev-vdW-DF2 starts, against HSE06's 0.17."], "host_values": {"lattice_constants_Å": {"HSE06": [3.692], "r²SCAN+rVV10": [3.684], "rev-vdW-DF2": [3.719]}, "bonds_in_HSE06_Å": {"Pt–Se": [2.5]}, "band_gap_eV": {"HSE06": 1.98, "screened hybrid": 2.47, "r²SCAN+rVV10": 1.57, "rev-vdW-DF2": 1.3, "r²SCAN+rVV10 with spin–orbit coupling": 1.4, "G₀W₀ from r²SCAN, on HSE06's structure": 2.35}, "valence_band_from_the_vacuum_eV": {"HSE06": -6.13, "screened hybrid": -6.44, "r²SCAN+rVV10": -5.95, "rev-vdW-DF2": -5.86, "r²SCAN+rVV10 with spin–orbit coupling": -5.75}, "static_screening_length_in_r²SCAN+rVV10_Å": 45.9, "formation_energy_eV_per_formula_unit": {"HSE06": -1.55, "r²SCAN+rVV10": -1.06, "rev-vdW-DF2": -0.88}}, "formation_energy_when_neutral_eV": {"caution": "Some of these results are doubtful; see the notes after them.", "from hcp Zn and fcc Pt": {"HSE06": 1.84, "r²SCAN+rVV10": 1.42, "rev-vdW-DF2": 1.33, "r²SCAN+rVV10 in the large cell": 1.41}, "on the two limits": "They are lower bounds, since a guest's own compounds with the host's elements may form first, which can raise them by several eV.", "Pt-rich, with Zn from hcp Zn": {"HSE06": 1.84, "r²SCAN+rVV10": 1.42, "rev-vdW-DF2": 1.33}, "Se-rich, with Zn from hcp Zn": {"HSE06": 0.29, "r²SCAN+rVV10": 0.36, "rev-vdW-DF2": 0.45}, "notes_on_the_results": {"caution": ["At the charge 0, r²SCAN+rVV10 has another shape or spin than HSE06, and rev-vdW-DF2 starts from that."]}}, "charge_with_the_Fermi_level_at_mid_gap": {"HSE06": "0 or -1", "screened hybrid": "0 or -1", "r²SCAN+rVV10": "0 or -1", "rev-vdW-DF2": "0 or -1"}, "charges_stable_within_the_gap": {"HSE06": [1, 0, -1, -2], "screened hybrid": [1, 0, -1, -2]}, "charge_transition_levels": [{"transition": "(+2/+1)", "from_the_vacuum_eV": {"HSE06": -6.4, "screened hybrid": -6.45, "r²SCAN+rVV10": -6.45, "rev-vdW-DF2": -6.42, "r²SCAN+rVV10 with spin–orbit coupling": -6.43, "r²SCAN+rVV10 in the large cell": -6.46}, "above_the_valence_band_eV": {"HSE06": -0.26, "screened hybrid": -0.01, "r²SCAN+rVV10": -0.5, "rev-vdW-DF2": -0.56, "r²SCAN+rVV10 with spin–orbit coupling": -0.68, "r²SCAN+rVV10 in the large cell": -0.51}, "below_the_conduction_band_eV": {"HSE06": 2.24, "screened hybrid": 2.48, "r²SCAN+rVV10": 2.08, "rev-vdW-DF2": 1.86, "r²SCAN+rVV10 with spin–orbit coupling": 2.07, "r²SCAN+rVV10 in the large cell": 2.08}}, {"transition": "(+1/0)", "caution": "Some of these results are doubtful; see the notes after them.", "from_the_vacuum_eV": {"HSE06": -5.78, "screened hybrid": -5.93, "r²SCAN+rVV10": -5.97, "rev-vdW-DF2": -5.92, "r²SCAN+rVV10 with spin–orbit coupling": -6.03, "r²SCAN+rVV10 in the large cell": -6.12}, "above_the_valence_band_eV": {"HSE06": 0.35, "screened hybrid": 0.51, "r²SCAN+rVV10": -0.02, "rev-vdW-DF2": -0.06, "r²SCAN+rVV10 with spin–orbit coupling": -0.28, "r²SCAN+rVV10 in the large cell": -0.17}, "below_the_conduction_band_eV": {"HSE06": 1.63, "screened hybrid": 1.96, "r²SCAN+rVV10": 1.59, "rev-vdW-DF2": 1.37, "r²SCAN+rVV10 with spin–orbit coupling": 1.68, "r²SCAN+rVV10 in the large cell": 1.75}, "notes_on_the_results": {"caution": ["The defect overlaps its images, so this value depends on the cell's size. In r²SCAN+rVV10 it moves by -0.12 eV from Γ to the zone's boundary. At the charge 0, r²SCAN+rVV10 has another shape or spin than HSE06, and rev-vdW-DF2 starts from that."]}}, {"transition": "(0/-1)", "caution": "Some of these results are doubtful; see the notes after them.", "from_the_vacuum_eV": {"HSE06": -5.24, "screened hybrid": -5.26, "r²SCAN+rVV10": -5.24, "rev-vdW-DF2": -5.22, "r²SCAN+rVV10 with spin–orbit coupling": -5.2, "r²SCAN+rVV10 in the large cell": -5.18}, "above_the_valence_band_eV": {"HSE06": 0.89, "screened hybrid": 1.18, "r²SCAN+rVV10": 0.71, "rev-vdW-DF2": 0.64, "r²SCAN+rVV10 with spin–orbit coupling": 0.55, "r²SCAN+rVV10 in the large cell": 0.77}, "below_the_conduction_band_eV": {"HSE06": 1.09, "screened hybrid": 1.29, "r²SCAN+rVV10": 0.86, "rev-vdW-DF2": 0.66, "r²SCAN+rVV10 with spin–orbit coupling": 0.85, "r²SCAN+rVV10 in the large cell": 0.8}, "notes_on_the_results": {"caution": ["At the charge 0, r²SCAN+rVV10 has another shape or spin than HSE06, and rev-vdW-DF2 starts from that."]}}, {"transition": "(-1/-2)", "from_the_vacuum_eV": {"HSE06": -4.47, "screened hybrid": -4.44, "r²SCAN+rVV10": -4.35, "rev-vdW-DF2": -4.34, "r²SCAN+rVV10 with spin–orbit coupling": -4.33, "r²SCAN+rVV10 in the large cell": -4.32}, "above_the_valence_band_eV": {"HSE06": 1.66, "screened hybrid": 2.01, "r²SCAN+rVV10": 1.6, "rev-vdW-DF2": 1.52, "r²SCAN+rVV10 with spin–orbit coupling": 1.42, "r²SCAN+rVV10 in the large cell": 1.63}, "below_the_conduction_band_eV": {"HSE06": 0.32, "screened hybrid": 0.47, "r²SCAN+rVV10": -0.03, "rev-vdW-DF2": -0.22, "r²SCAN+rVV10 with spin–orbit coupling": -0.02, "r²SCAN+rVV10 in the large cell": -0.05}}], "agreement_of_the_methods": "HSE06, r²SCAN+rVV10 and rev-vdW-DF2 agree on the sign of the formation energy from the elements, and span 0.51 eV, or 28% of the largest. HSE06, screened hybrid, r²SCAN+rVV10 and rev-vdW-DF2 agree on its charge at mid-gap, though a level lies close to there. From the vacuum, the 4 functionals' (+2/+1) levels span 0.05 eV, or 3% of HSE06's gap. From the vacuum, the 4 functionals' (+1/0) levels span 0.19 eV, or 10% of HSE06's gap. From the vacuum, the 4 functionals' (0/-1) levels span 0.04 eV, or 2% of HSE06's gap. From the vacuum, the 4 functionals' (-1/-2) levels span 0.13 eV, or 7% of HSE06's gap.", "states": [{"charge": 2, "method": "HSE06", "net_spin_μB": 0, "structure": "One Se lies 1.38 Å along the normal and 0.14 Å sideways from a site of Pt, with 2 Se at 2.40 Å and 1 Zn at 2.54 Å. From it, that site's other neighbours are 3 Se at 3.75 (×2) and 3.80 Å. One Zn lies 1.17 Å along the normal and 0.06 Å sideways from a site of Pt, with 4 Se at 2.43 (×2), 2.45 and 2.54 Å. A site of Se is empty, and around it Pt–Pt is 3.77 Å, against 3.69 Å in the perfect sheet. Those two sites are 2.49 Å apart.", "Bader_charges_e": ["Se -0.09", "Zn +0.80"], "one_electron_levels_in_the_gap_eV": {"HSE06": ["0.89: empty, 62% on Se, 37% on Pt", "1.50: empty, 57% on Se, 42% on Pt", "1.73: empty, 70% on Se, 29% on Pt"], "r²SCAN+rVV10 with spin–orbit coupling": ["0.34 (×2): empty", "0.87 (×2): empty", "1.09 (×2): empty", "1.34 (×2): empty"]}, "charge_correction_eV": 2.87, "nearest_atoms": ["Se -0.38 0.22 1.34", "Zn -0.46 0.26 -1.20", "Se -0.55 2.61 1.50", "Se -2.54 -0.83 1.51", "Se 1.60 1.51 -1.57", "Se -0.51 -2.14 -1.57", "Se -2.56 1.48 -1.51", "Pt 1.35 -2.95 -0.14", "Pt 3.23 0.31 -0.14", "Se 3.20 -1.85 -1.39", "Se 3.15 -3.92 1.26", "Se 4.97 -0.77 1.26", "Se -0.43 -3.94 1.26", "Se 3.20 2.35 1.26", "Pt 1.34 3.46 0.01", "Pt -2.33 -2.89 0.01", "Pt -2.35 3.47 -0.01", "Pt -4.18 0.30 -0.01"]}, {"charge": 1, "method": "HSE06", "net_spin_μB": 1, "structure": "One Se lies 1.38 Å along the normal and 0.15 Å sideways from a site of Pt, with 2 Se at 2.40 Å and 1 Zn at 2.54 Å. From it, that site's other neighbours are 3 Se at 3.73 (×2) and 3.80 Å. One Zn lies 1.16 Å along the normal from a site of Pt, with 4 Se at 2.42 (×2), 2.45 and 2.54 Å. A site of Se is empty, and around it Pt–Pt is 3.69 Å, against 3.69 Å in the perfect sheet. Those two sites are 2.49 Å apart.", "largest_moments_μB": ["Pt 0.18", "Pt 0.18", "Se 0.17", "Se 0.17"], "Bader_charges_e": ["Se -0.07", "Zn +0.80"], "one_electron_levels_in_the_gap_eV": {"HSE06": ["0.54: up, filled, 65% on Se, 34% on Pt", "1.33: up, empty, 57% on Se, 43% on Pt", "1.75: up, empty, 70% on Se, 29% on Pt", "1.25: down, empty, 61% on Se, 38% on Pt", "1.77: down, empty, 69% on Se, 30% on Pt", "1.84: down, empty, 57% on Se, 42% on Pt"], "r²SCAN+rVV10 with spin–orbit coupling": ["0.30: filled", "0.64: empty", "0.86: empty", "1.13 (×2): empty", "1.20: empty", "1.35 (×2): empty"]}, "charge_correction_eV": 0.72, "nearest_atoms": ["Se -0.38 0.22 1.34", "Zn -0.47 0.27 -1.20", "Se -2.53 -0.82 1.50", "Se -0.55 2.61 1.50", "Se 1.58 1.50 -1.57", "Se -0.51 -2.12 -1.57", "Se -2.57 1.49 -1.50", "Pt 1.38 -2.92 -0.16", "Pt 3.22 0.27 -0.16", "Se 3.21 -1.85 -1.41", "Se 3.18 2.33 1.26", "Se -0.43 -3.92 1.26", "Se 3.17 -3.92 1.22", "Se 4.97 -0.78 1.22", "Pt 1.33 3.45 0.00", "Pt -2.33 -2.88 0.00", "Pt -2.36 3.48 0.00", "Pt -4.19 0.31 0.00"], "next_states_found": [{"higher_by_eV": {"HSE06": 0.48}, "net_spin_μB": 3, "structure": "One Zn lies 1.05 Å along the normal from a site of Pt, with 3 Se at 2.42 (×2) and 2.43 Å. From it, that site's other neighbours are 3 Se at 2.94 and 3.33 (×2) Å."}]}, {"charge": 0, "method": "HSE06", "net_spin_μB": 2, "structure": "One Zn lies 0.63 Å along the normal and 0.19 Å sideways from a site of Pt, with 4 Se at 2.47 (×2), 2.49 and 2.63 Å. From it, that site's other neighbours are 2 Se at 3.08 Å.", "largest_moments_μB": ["Se 0.59", "Se 0.59", "Se 0.20", "Se 0.13", "Pt 0.05", "Pt 0.05"], "Bader_charges_e": ["Zn +0.80"], "one_electron_levels_in_the_gap_eV": {"HSE06": ["0.83: down, empty, 85% on Se, 12% on Pt", "0.91: down, empty, 83% on Se, 15% on Pt"], "r²SCAN+rVV10 with spin–orbit coupling": ["0.27 (×2): empty"]}, "nearest_atoms": ["Zn 0.00 0.00 -0.71", "Se 1.63 -0.94 1.13", "Se -0.19 -2.30 -1.59", "Se 1.90 1.32 -1.58", "Se -2.08 1.21 -1.35", "Se -2.08 -1.05 1.29", "Se -0.13 2.33 1.30", "Pt 1.66 -3.10 -0.12", "Pt 3.52 0.11 -0.11", "Pt -3.85 0.08 0.02", "Pt -1.99 3.30 0.02", "Pt 1.68 3.30 -0.06", "Pt -2.01 -3.10 -0.06"], "next_states_found": [{"higher_by_eV": {"HSE06": 0.03}, "net_spin_μB": 0, "structure": "One Zn lies 0.65 Å along the normal and 0.24 Å sideways from a site of Pt, with 4 Se at 2.47 (×2), 2.49 and 2.58 Å. From it, that site's other neighbours are 2 Se at 3.16 Å. Its moments are opposed (a broken-symmetry state), so this isn't a true gap between multiplets."}, {"higher_by_eV": {"HSE06": 0.39}, "net_spin_μB": 0, "structure": "One Se lies 1.37 Å along the normal and 0.18 Å sideways from a site of Pt, with 2 Se at 2.41 Å and 1 Zn at 2.53 Å. From it, that site's other neighbours are 3 Se at 3.71 (×2) and 3.81 Å. One Zn lies 1.16 Å along the normal from a site of Pt, with 4 Se at 2.41 (×2), 2.46 and 2.53 Å. A site of Se is empty, and around it Pt–Pt is 3.62 Å, against 3.69 Å in the perfect sheet. Those two sites are 2.50 Å apart."}]}, {"charge": -1, "method": "HSE06", "net_spin_μB": 1, "structure": "One Zn lies 0.17 Å sideways from a site of Pt, with 6 Se at 2.52 (×2), 2.63 (×2) and 2.68 (×2) Å.", "largest_moments_μB": ["Se 0.35", "Se 0.34", "Se 0.07", "Se 0.07"], "Bader_charges_e": ["Zn +0.83"], "one_electron_levels_in_the_gap_eV": {"HSE06": ["0.00: up, filled, 84% on Se, 11% on Pt, 5% on Zn", "0.19 (×2): up, filled, 84% on Se, 12% on Pt", "0.01: down, filled, 88% on Se, 8% on Pt", "0.13: down, filled, 86% on Se, 11% on Pt", "0.22: down, filled, 83% on Se, 13% on Pt", "0.28: down, filled, 85% on Se, 10% on Pt, 5% on Zn", "0.87: down, empty, 84% on Se, 11% on Pt, 5% on Zn"], "r²SCAN+rVV10 with spin–orbit coupling": ["0.11: filled", "0.15: filled", "0.19 (×2): filled", "0.33: empty"]}, "charge_correction_eV": 0.76, "nearest_atoms": ["Zn 0.00 0.00 0.00", "Se 0.10 2.31 1.25", "Se 1.95 1.25 -1.25", "Se 0.09 -2.12 -1.36", "Se -1.88 -0.98 1.36", "Se 2.04 -1.02 1.40", "Se -1.91 1.26 -1.40", "Pt -1.77 -3.07 0.00", "Pt 1.93 -3.07 0.01", "Pt -3.63 0.14 -0.01", "Pt -1.75 3.33 -0.02", "Pt 3.75 0.15 0.02", "Pt 1.95 3.38 0.00"]}, {"charge": -2, "method": "HSE06", "net_spin_μB": 0, "structure": "One Zn lies on a site of Pt, with 6 Se at 2.64 Å.", "Bader_charges_e": ["Zn +0.87"], "one_electron_levels_in_the_gap_eV": {"HSE06": ["0.05: filled, 89% on Se, 7% on Pt", "0.31 (×2): filled, 82% on Se, 14% on Pt", "0.43 (×2): filled, 84% on Se, 10% on Pt, 5% on Zn"], "r²SCAN+rVV10 with spin–orbit coupling": ["0.15 (×2): filled", "0.34 (×4): filled", "0.39 (×2): filled"]}, "charge_correction_eV": 3.07, "nearest_atoms": ["Zn 0.00 0.00 0.00", "Se 0.00 -2.26 -1.36", "Se 1.95 1.13 -1.36", "Se -1.96 1.13 -1.36", "Se 1.96 -1.13 1.36", "Se 0.00 2.26 1.36", "Se -1.96 -1.13 1.36", "Pt -3.70 0.00 0.00", "Pt -1.85 3.20 0.00", "Pt 1.85 -3.20 0.00", "Pt 3.70 0.00 0.00", "Pt -1.85 -3.20 0.00", "Pt 1.85 3.20 0.00"]}], "lowest_neutral_shapes_of_the_search": [{"method": "r²SCAN+rVV10, roughly, in the small cell", "above_the_lowest_eV": 0.0, "net_spin_μB": 2, "structure": "One Zn lies on a site of Pt, with 6 Se at 2.56 (×4) and 2.58 (×2) Å."}, {"method": "r²SCAN+rVV10, roughly, in the small cell", "above_the_lowest_eV": 0.79, "net_spin_μB": 0, "structure": "One Se lies 1.39 Å along the normal and 0.20 Å sideways from a site of Pt, with 2 Se at 2.45 Å and 1 Zn at 2.50 Å. From it, that site's other neighbours are 3 Se at 3.70 (×2) and 3.84 Å. One Zn lies 1.11 Å along the normal from a site of Pt, with 4 Se at 2.40 (×2), 2.43 and 2.50 Å. A site of Se is empty, and around it Pt–Pt is 3.60 Å, against 3.68 Å in the perfect sheet. Those two sites are 2.51 Å apart."}], "run_times": ["r²SCAN+rVV10 single point in our DFT code (36 atoms): 16 s on 4 vCPUs (AMD EPYC).", "r²SCAN+rVV10 rough relaxations of the search, up to eight in turn, in our DFT code, 16 runs (36 atoms): 61 to 865 s each on 4 vCPUs (AMD EPYC 9755).", "relaxations with a learned potential, and not DFT (36 atoms): 3 s on one shared H100.", "r²SCAN+rVV10 single point in our DFT code, 7 runs (75 atoms): 33 to 158 s each on 16 vCPUs (AMD EPYC, AMD EPYC 9755).", "r²SCAN+rVV10 relaxation in our DFT code, 12 runs (75 atoms): 95 to 434 s each on 16 vCPUs (AMD EPYC 9755).", "HSE06 single point in our DFT code (75 atoms): 15 s on one H200.", "HSE06 relaxation in our DFT code, 15 runs (75 atoms): 11 to 33 s each on one H100.", "HSE06 search for a lower electronic state in our DFT code, 5 runs (75 atoms): 33 to 38 s each on one H100.", "r²SCAN+rVV10 search for a lower electronic state in our DFT code, 7 runs (75 atoms): 271 to 1,877 s each on 16 vCPUs (AMD EPYC 9755, Intel Xeon 6975P-C).", "screened hybrid single point in our DFT code (75 atoms): 23 s on one H200.", "screened hybrid single point with a search for a lower electronic state in our DFT code, 5 runs (75 atoms): 39 to 90 s each on one H100.", "rev-vdW-DF2 single point in our DFT code (75 atoms): 21 s on 16 vCPUs (AMD EPYC).", "rev-vdW-DF2 relaxation with a search for a lower electronic state in our DFT code, 5 runs (75 atoms): 63 to 193 s each on 16 vCPUs (AMD EPYC 9755).", "r²SCAN+rVV10 spin–orbit single point in our DFT code (75 atoms): 12 s on one H100.", "r²SCAN+rVV10 spin–orbit single point with a search for a lower electronic state in our DFT code, 5 runs (75 atoms): 22 to 39 s each on one H100.", "r²SCAN+rVV10 single point in our DFT code (192 atoms): 16 s on one H200.", "r²SCAN+rVV10 relaxation in our DFT code, 5 runs (192 atoms): 24 to 48 s each on one H100."]}